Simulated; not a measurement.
{"formula": "Al4CO4", "space_group": "Cmc2_1", "property": "point defect", "of": {"defect": "C vacancy"}, "method": {"name": "r²SCAN supercell at one k-point, searched from several starting structures in PBEsol, corrected for its size, and set against HSE06's band edges", "program": "VASP 6.6.1, with our DFT code for the band edges and the permittivity, and pydefect 0.10.1 for the correction", "known_error": "Seven anion vacancies' levels were 0.6 eV from measured ones on average; formation energies were 0.5 eV off for Schottky and Frenkel pairs, nearly all in halides, and a like calculation of neutral oxygen vacancies was 0.8 eV off."}, "notes": ["Charges from +4 to −4 were calculated, in a supercell of 72 atoms whose images lie 10.3 Å apart. There, at one mean-value k-point, away from Γ, VASP relaxed 24 defect structures with PBEsol, and then, with r²SCAN, the best at each charge that the defect held. A relaxation stops, often at its first step in the second functional, once it is predicted to gain under 4 meV more in the first or 8 meV in the second, and that gain is counted. One that runs out of steps may have up to 50 meV left. The size correction (after Kumagai and Oba) uses a static permittivity of 5.7 to 6.3 by axis.", "The remaining notes are on the crystal's structure and ground state.", "The gap in r²SCAN is typically 20 to 30% too narrow, by our tests."], "caution": "Some of these results are doubtful; see the notes after them.", "values": {"host_band_gap_eV": 5.18, "stable_charges": [2, 1, 0, -1], "further_charges_may_be_stable": true, "transition_levels": [{"charges": "+2/+1", "above_valence_band_eV": 2.32, "below_conduction_band_eV": 2.87}, {"charges": "+1/0", "above_valence_band_eV": 3.21, "below_conduction_band_eV": 1.97}, {"charges": "0/-1", "above_valence_band_eV": 4.38, "below_conduction_band_eV": 0.8}], "formation_energy_with_fermi_level_at_valence_band_top_eV": {"+2": -1.36, "+1": 0.96, "0": 4.17, "-1": 8.55, "-2": 13.82}, "formation_energy_with_fermi_level_in_mid_gap_eV": 3.55, "growth_for_these_energies": {"favours_the_defect": "most", "chemical_potentials_from_elements_at_0_K_eV": {"C": -0.53}, "in_equilibrium_with": ["elemental Al", "solid Al₂O₃ from the Materials Project"]}, "opposite_growth": {"chemical_potentials_from_elements_at_0_K_eV": {"C": 0.0}, "in_equilibrium_with": ["elemental C"], "adds_to_formation_energy_eV": 0.53}, "unpaired_electrons": {"+2": 0, "+1": 1, "0": 0, "-1": 1}, "capture_of_a_carrier": {"charge_before": 2, "captures": "electron", "zero_phonon_line_eV": 2.87, "relaxation_energy_eV": 1.15, "mean_phonon_energy_meV": 63, "huang_rhys_factor": 18.2, "classical_barrier_to_nonradiative_capture_eV": 0.64, "emission_peak_if_radiative_eV": 1.71, "emission_width_at_300_K_eV": 0.69}}, "structure": {"cell": {"a": 5.738, "b": 8.539, "c": 9.095}, "sites": [["Al", "4a", 0, 0.0619, 0], ["Al", "4a", 0, 0.3986, 0.0804], ["Al", "8b", 0.2288, 0.3359, 0.7904], ["C", "4a", 0, 0.1952, 0.1747], ["O", "4a", 0, 0.1952, 0.8448], ["O", "4a", 0, 0.4418, 0.7008], ["O", "8b", 0.2449, 0.0652, 0.4661]], "relaxed_in": "r²SCAN", "starting_structure": "a measured one from the Crystallography Open Database"}, "ground_state": {"method": "r²SCAN", "program": "our DFT code", "energy_above_hull_meV_per_atom": 0, "magnetic_order": "none"}, "notes_on_the_results": {"notes": ["Aligned by the mean electrostatic potential, HSE06's valence-band top lies 0.62 eV below r²SCAN's, and its conduction-band bottom 0.22 eV above r²SCAN's, whose gap is 4.35 eV with the supercell's settings. Unless it is said below, a deep level stays put while those edges move, so its depth changes by that edge's shift.", "At a charge of +2, its 4 nearest Al (at first 1.90 to 1.96 Å away) move by up to 0.4 Å outwards. At a charge of +1, with one unpaired electron and 61% of the atoms' spin on three Al and one O, its 4 nearest Al (at first 1.90 to 1.96 Å away) move by up to 0.2 Å outwards. At a charge of 0, its 4 nearest Al (at first 1.90 to 1.96 Å away) move by under 0.05 Å on average. At a charge of −1, with one unpaired electron and 41% of the atoms' spin on two Al, its 4 nearest Al (at first 1.90 to 1.96 Å away) move about 0.1 Å inwards.", "At a charge of +2 the defect can capture an electron from the conduction-band bottom, which frees 2.87 eV. The atoms then move, by 2.6 amu^½ Å in mass-weighted distance, and give 1.15 eV to phonons, so the emission peaks at 1.71 eV. Of that relaxation, 0.28 eV is the correction for the cell's size, mostly for the ions' polarisation beyond it. The motion and its forces are only those within the cell. By the forces that set off that motion, the phonons' mean energy is 63 meV, and so the Huang–Rhys factor is 18. That makes the band 0.64 eV wide at half its height in the cold, and 0.69 eV at 300 K. The two states' parabolas cross 0.64 eV up, which is the classical barrier to capture without light. Any error in HSE06's gap passes into these energies. Stiff modes rule the phonons' mean energy, so the Huang–Rhys factor is a lower bound. In our tests in GaN, this method's emission peaks were 0.15 to 0.9 eV too low.", "With the Fermi level at the valence-band top, O on C's site and a distant vacancy of O together cost 4.5 eV less, so there this vacancy may turn into such a pair.", "With the Fermi level at the valence-band top, the formation energy is 20.06 eV at a charge of −3 and 27.05 eV at −4. By these runs those charges are never stable, and in a larger cell the defect may not keep them.", "O₂ is taken as no richer than at 1000 K and 1 bar, and all else is at 0 K. With the Fermi level less than 0.68 eV above the valence-band top its energy is below zero, so it would form until it had pushed the Fermi level back.", "HSE06 often makes so wide a gap too narrow, by a few tenths of an eV or, in the widest, by over 2 eV, so levels may lie further from one edge or both than is given, and one just inside the true gap may be missed. The edges' error also passes into the formation energies of charged states, and of those with a shallow or localised carrier."]}, "run_times": {"this_property": ["Our DFT code, r²SCAN single point (18 atoms, 48 k-points): 21 s on 4 vCPUs (Intel Xeon).", "Our DFT code, HSE06 single point with band energies (18 atoms, 32 k-points, bands at 2 k-points): 55 s on 16 vCPUs (Intel Xeon).", "Our DFT code, r²SCAN single point with band energies (18 atoms, 108 k-points, bands at 4 k-points): 9 s on 4 vCPUs (AMD EPYC).", "Our DFT code, r²SCAN DFPT Γ-point phonons, permittivity and Born charges with their ground state (18 atoms, 48 k-points, further k-points of its own for the field's response): 18 s on 16 vCPUs (AMD EPYC).", "pydefect, finite-size charge corrections, 29 runs: 2 to 4 s each on 4 vCPUs (Intel Xeon), summing to 68 s.", "Its runs, timed or not, include those on the perfect crystal, and any on an element, but not those behind its hull of competing phases."]}}